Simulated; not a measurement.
{"formula": "YPt2Zn", "space_group": "R-3m", "property": "orbital make-up of the electronic states", "method": {"name": "r²SCAN, with Löwdin's projections of the states", "program": "our DFT code", "known_error": "In our tests on 61 crystals, our DFT code and VASP agreed within 0.05 eV on a centre and 1 point on a share nine times in ten, but another choice of orbitals often changes a share by 10 to 60% of itself, and typically moves a centre by 0.1 eV, or by 0.3 for an early metal's d and 0.7 for a metal's p."}, "notes": ["Our DFT code projects the states on free atoms' orbitals, made orthogonal by Löwdin's method, and our own script averages over energy, so counts and shares are approximate.", "A shell's centre is the mean energy of the middle 80% of its filled states, over all its element's atoms, and its marks are the means around their 10% and 90% points. Its count includes its share of the bonds, so a formally empty shell has one too.", "In our tests against measurement (in arXiv:1505.05245 and arXiv:2007.11150), r²SCAN put the d states of Zn and Cd 1.6 to 3.2 eV too high.", "Energies are from the Fermi level, and states are counted down to −12 eV, or −17 for Y 4d and Zn 3d. A shell may have gaps between its marks, so its centre is a mean and needn't be a level. Weight in a distant band can pull a mark far out, and the centre too.", "Densities of states are of both spins, and are converged to about 5%, except beside narrow peaks and in dips. Those at the Fermi level are averaged over about 0.1 eV, so beside a steep edge they take in its tail.", "The d shell of Y is wide enough to take in part of the neighbours' states, so its weight in the filled states and at the Fermi level can be too high.", "These states are calculated without spin–orbit coupling, which would split Pt 5d."], "caution": "Some of these results are doubtful; see the notes after them.", "values": {"filled_shells": {"Y 4d": {"electrons_per_atom": 2.0, "centre_eV": -2.88, "lower_mark_eV": -5.9, "upper_mark_eV": -0.5}, "Pt 5d": {"electrons_per_atom": 9.2, "centre_eV": -3.15, "lower_mark_eV": -5.0, "upper_mark_eV": -1.6}, "Zn 3d": {"electrons_per_atom": 10.0, "centre_eV": -7.31, "lower_mark_eV": -7.6, "upper_mark_eV": -6.4}}, "states_at_the_fermi_level_per_eV_per_atom": 0.34, "mean_states_per_eV_per_atom_in_ranges_from_the_fermi_level": {"−1.5 to 0 eV": 0.44, "−0.3 to 0 eV": 0.35, "0 to 0.3 eV": 0.34, "0 to 1.5 eV": 0.45}, "shares_at_the_fermi_level_percent": {"Y 4d": 36, "Pt 5d": 22, "Zn 3d": 1, "the rest": 41}, "states_at_the_fermi_level_per_eV_per_atom_of_its_element": {"Y 4d": 0.48, "Pt 5d": 0.15, "Zn 3d": 0.01}}, "structure": {"cell": {"a": 4.363, "c": 13.732}, "sites": [["Y", "3a", 0, 0, 0], ["Pt", "6c", 0, 0, 0.2142], ["Zn", "3b", 0, 0, 0.5]], "relaxed_in": "r²SCAN", "starting_structure": "a calculated one from the Alexandria database"}, "ground_state": {"method": "r²SCAN", "program": "our DFT code", "energy_above_hull_meV_per_atom": 79, "magnetic_order": "none"}, "notes_on_the_results": {"notes": ["Within 1.5 eV of the Fermi level the density of states, per eV and atom and averaged over about 0.1 eV, is highest (0.97) at the lower end of that range. Within 1.5 eV of the Fermi level it is lowest (0.28) at −0.60 eV.", "The rest of the states lies in shells that aren't named, such as most elements' outer s, or in no orbital, as between the atoms. At the Fermi level it is so large that the named shells are a poor description. Most metals' empty p shells aren't projected on, so their neighbours' counts and shares take in part of that weight."]}, "run_times": {"this_property": ["Our DFT code, r²SCAN single point with density of states (4 atoms, 10×10×10 k-mesh, 18×18×18 k-mesh for the density of states): 55 s on 4 vCPUs (Intel Xeon)."]}}